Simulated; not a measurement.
{"material": "amorphous SiO₂/largely crystalline HfO₂ with an oxide layer of 50% Rb and 50% Sr, at 10.9×10¹⁴ cations/cm²", "family": "thinner and thicker dipole layers between amorphous silica and largely crystalline hafnia", "design": {"dopant": "Rb", "codopant": "Sr", "share": 50, "cations": 12}, "added_cations_1e14_per_cm2": {"Rb": 5.44, "Sr": 5.44}, "method": "Learned potentials made this structure. NEP89 quenched the two films, and PET-MAD relaxed them, and then, with every mass set to 25 u, melted the middle of the stack at 5000 K, held it at 3200 K for 4.5 ps, cooled it to 1400 K in 9 ps and then to 100 K, and relaxed it. r²SCAN at 500 eV (PAW, Γ point, dipole correction) then relaxed it for up to 12 steps, towards 0.12 eV/Å. Atoms tagged 0 stayed where the potentials put them, and those tagged 2 moved as one body. The undoped stacks' and crystalline oxides' values were calculated beforehand in the DFT code, with the same PAW files. A threshold shift is the vacuum step of a blank, which is the same stack with a layer of HfO₂, less this stack's. The blank's layer has as many cations as this one. What HSE06 adds to the blank is taken from a blank with eight. No cell was tested for whether bonds still join the silica to the hafnia.", "check_against_measurements": "At this dose the method failed its check. With La, Al and Y, mean shifts from the blank were 0.37 V off, where predicting no shift gives 0.29, though the three came out in the measured order. From the stack with no layer, which wasn't the check's zero, they were 0.20 V off. The measured values were interpolated or scaled from other doses, and the other elements and quantities are unchecked at this one. No measured shift was compared for Rb. Measured with Sr alone, in other stacks: the most negative of five caps of unknown dose (Kirsch et al., Applied Physics Letters, 2008), whose shifts were 0.25 to 0.6 V in size (Sivasubramani et al., VLSI Symposium 2007).", "limits": "There is no silicon channel, gate metal or fixed charge, and the layer was put at the interface by hand. The potentials have no explicit long-range electrostatics. PET-MAD's energies favour large dipoles more than r²SCAN's do, so it probably exaggerates differences between layers. The slab's free faces can set its gap. The melt's height is fixed by an assumed volume for each oxide, which the added thickness mostly repeats.", "note": "This is one small glass. Its step scatters from glass to glass by 0.6 to 1.2 V, depending on the layer, so only the mean of many is a prediction. A state's shares are as the DFT code divides it among the atoms, and another division would give other shares.", "zero_of_the_shifts": "The blank only adds HfO₂ to HfO₂, which should shift nothing, yet its vacuum step lies 0.41 ± 0.05 V from that of the stack with no layer, for an unknown cause. So the zero of these shifts is unsure by about that much, and those from the blank were mostly more negative than the measured ones.", "threshold_shift_of_all_cells_V": {"mean": -2.36, "standard_error": 0.113, "cells": 120, "mean_from_the_stack_with_no_layer": -1.944}, "r2SCAN": {"vacuum_step_hafnia_less_silica_eV": 0.494, "slab_gap_eV": 3.302, "highest_filled_state_shares": {"O": 0.95, "Si": 0.0, "Hf": 0.05, "Rb": 0.0, "Sr": 0.0}, "lowest_empty_state_shares": {"O": 0.64, "Si": 0.25, "Hf": 0.0, "Rb": 0.08, "Sr": 0.03}, "threshold_shift_V": -2.425, "largest_force_left_eV_per_angstrom": 0.1, "dopants": {"Rb": {"effective_coordination_number": 5.16, "oxygen_bond_angstrom": 2.884, "share_of_its_oxygens_on_Si": 0.71, "share_of_its_oxygens_on_Hf": 0.39}, "Sr": {"effective_coordination_number": 4.91, "oxygen_bond_angstrom": 2.517, "share_of_its_oxygens_on_Si": 0.62, "share_of_its_oxygens_on_Hf": 0.5}}, "Si_O_Si_bridges": 41, "oxygens_on_one_Si": 14, "O_O_bonds": 0}, "structure_from_the_learned_potentials": {"cell_angstrom": [10.5, 10.5, 30.0], "elements": "O O O Si O Si O Si O O O Si Si O Si O Si O O Si O O O Si Si O O O Si Si O Si O Si O Si O Si O Si O O Si O Si O O O O Si O O O O O O O O O O Si O Si O Si O O O O O Si O O O O O Hf O Hf Hf Hf Hf O O O O Hf O O Hf O O Hf O O Hf O O Hf O O O Hf O O O O Hf O Hf Hf O O O Hf O Hf O Hf O Hf O O Hf O O O O O O O O O O Hf Hf O Hf O Hf O O Hf O Rb O Rb Sr Sr Sr O Rb O O Sr Rb O Sr O O O Sr Rb Rb O", "tags": "000101100101110000010110110111000110101010011011010010101100001101010001111121112211212122222212221121112121221222111212111222212112112122122112111111111111111111111", "positions_angstrom": [[5.747, 2.725, 7.378], [1.735, 3.892, 5.409], [0.318, 4.396, 7.556], [6.516, 2.848, 8.766], [6.294, 5.914, 7.238], [4.612, 5.633, 15.697], [1.232, 3.88, 9.981], [0.259, 4.372, 5.928], [9.318, 0.576, 5.147], [9.254, 7.689, 11.212], [5.131, 6.697, 5.142], [9.446, 9.338, 10.756], [0.509, 4.968, 9.092], [0.3, 1.518, 13.43], [8.843, 1.992, 5.808], [10.344, 5.91, 5.525], [7.461, 5.685, 8.34], [9.013, 8.357, 5.787], [1.593, 8.544, 7.511], [6.389, 9.417, 10.839], [6.5, 4.325, 5.187], [7.347, 1.637, 9.437], [9.609, 10.13, 12.173], [5.953, 2.95, 5.789], [1.407, 8.083, 9.053], [5.487, 8.792, 9.625], [3.918, 0.04, 8.374], [8.241, 5.438, 12.13], [8.644, 6.247, 10.827], [4.164, 8.928, 8.742], [9.634, 3.344, 5.318], [9.035, 6.769, 5.989], [1.346, 0.962, 8.18], [1.152, 2.672, 14.226], [5.862, 6.022, 14.798], [6.416, 5.857, 5.608], [0.337, 8.946, 9.888], [2.049, 9.017, 6.029], [6.238, 8.699, 12.244], [10.226, 0.905, 8.21], [7.305, 6.407, 9.796], [4.352, 7.884, 7.481], [3.193, 3.701, 6.137], [1.241, 6.462, 9.054], [3.956, 3.554, 13.599], [0.735, 9.336, 5.171], [2.91, 8.408, 9.665], [4.855, 2.31, 14.105], [9.304, 1.963, 7.376], [6.481, 1.808, 10.865], [8.743, 6.346, 7.562], [9.842, 10.011, 7.484], [1.611, 2.391, 15.777], [4.4, 3.028, 5.224], [7.898, 9.568, 10.241], [3.531, 5.275, 6.618], [5.478, 2.927, 10.064], [3.669, 4.441, 14.978], [7.236, 1.981, 5.472], [2.794, 10.474, 6.136], [9.833, 9.723, 5.884], [7.792, 6.409, 5.034], [9.89, 0.097, 13.767], [7.355, 2.231, 12.096], [3.943, 6.858, 6.244], [9.912, 0.841, 9.789], [7.516, 4.09, 8.657], [9.604, 5.277, 9.902], [2.828, 7.73, 5.431], [3.059, 2.506, 7.259], [2.815, 0.906, 7.489], [5.684, 0.419, 11.131], [2.318, 8.036, 21.258], [3.742, 2.308, 19.115], [10.011, 5.516, 19.725], [4.287, 4.834, 19.866], [0.508, 5.557, 24.536], [2.127, 4.704, 17.814], [8.981, 3.929, 19.262], [0.352, 1.479, 20.829], [2.259, 8.221, 23.431], [7.507, 5.558, 24.536], [9.144, 2.947, 21.246], [1.808, 0.214, 20.344], [7.509, 6.81, 22.952], [6.035, 0.162, 20.889], [9.258, 8.221, 23.434], [5.688, 2.645, 21.302], [7.506, 4.086, 23.148], [5.755, 2.97, 23.438], [0.507, 9.336, 23.148], [9.256, 4.41, 24.963], [7.509, 0.305, 24.542], [7.506, 1.559, 22.96], [0.57, 6.196, 16.302], [0.508, 0.304, 24.542], [5.762, 9.658, 24.963], [2.258, 4.408, 24.966], [2.446, 3.801, 19.676], [4.235, 10.082, 19.235], [7.51, 9.339, 23.145], [5.624, 7.11, 20.585], [5.685, 5.917, 18.755], [7.35, 9.92, 18.196], [5.752, 1.602, 24.914], [2.37, 8.971, 17.36], [2.256, 6.85, 24.904], [0.423, 6.853, 20.767], [5.757, 6.853, 24.906], [4.006, 5.557, 24.534], [2.122, 6.958, 17.387], [4.004, 4.084, 23.146], [9.256, 9.656, 24.966], [9.259, 1.6, 24.914], [2.435, 9.115, 19.373], [9.446, 8.014, 21.368], [5.523, 9.509, 17.749], [2.255, 1.598, 24.917], [0.648, 4.22, 16.509], [5.755, 4.412, 24.96], [4.26, 1.279, 20.746], [9.182, 0.408, 20.511], [9.426, 3.665, 17.232], [2.255, 2.967, 23.441], [0.507, 6.809, 22.951], [4.008, 6.81, 22.95], [2.26, 9.655, 24.961], [3.532, 6.823, 15.965], [9.26, 6.851, 24.908], [0.521, 2.798, 19.303], [1.982, 5.382, 20.901], [0.507, 1.557, 22.959], [2.322, 2.608, 21.348], [5.284, 0.133, 16.168], [9.256, 2.969, 23.44], [3.739, 6.477, 20.911], [4.004, 1.558, 22.959], [5.76, 8.221, 23.432], [3.448, 7.187, 18.995], [4.01, 0.305, 24.541], [4.012, 9.337, 23.147], [7.464, 5.214, 18.941], [7.467, 1.556, 20.806], [0.507, 4.084, 23.149], [0.278, 6.838, 13.607], [2.434, 2.92, 13.249], [3.746, 5.142, 9.831], [7.492, 8.707, 20.38], [6.302, 0.372, 13.871], [9.597, 2.78, 11.181], [8.589, 0.615, 14.603], [7.758, 3.848, 14.465], [0.242, 4.006, 14.438], [0.221, 9.479, 14.498], [5.972, 6.314, 12.541], [8.779, 7.354, 17.249], [0.842, 7.773, 19.002], [8.711, 1.07, 17.237], [7.664, 2.344, 18.998], [5.075, 4.874, 17.076], [4.435, 4.474, 12.399], [4.143, 2.484, 16.675], [2.622, 1.527, 10.823], [2.802, 9.822, 14.913], [5.979, 7.58, 17.687]]}, "structure_after_r2SCAN": {"cell_angstrom": [10.5, 10.5, 30.0], "elements": "O O O Si O Si O Si O O O Si Si O Si O Si O O Si O O O Si Si O O O Si Si O Si O Si O Si O Si O Si O O Si O Si O O O O Si O O O O O O O O O O Si O Si O Si O O O O O Si O O O O O Hf O Hf Hf Hf Hf O O O O Hf O O Hf O O Hf O O Hf O O Hf O O O Hf O O O O Hf O Hf Hf O O O Hf O Hf O Hf O Hf O O Hf O O O O O O O O O O Hf Hf O Hf O Hf O O Hf O Rb O Rb Sr Sr Sr O Rb O O Sr Rb O Sr O O O Sr Rb Rb O", "tags": "000101100101110000010110110111000110101010011011010010101100001101010001111121112211212122222212221121112121221222111212111222212112112122122112111111111111111111111", "positions_angstrom": [[5.747, 2.725, 7.378], [1.735, 3.892, 5.409], [0.318, 4.396, 7.556], [6.599, 2.772, 8.744], [6.294, 5.914, 7.238], [4.698, 5.256, 15.481], [1.355, 3.862, 9.988], [0.259, 4.372, 5.928], [9.318, 0.576, 5.147], [9.34, 7.325, 11.357], [5.131, 6.697, 5.142], [9.432, 8.899, 10.878], [0.589, 4.898, 9.087], [0.6, 1.022, 13.28], [8.843, 1.992, 5.808], [10.344, 5.91, 5.525], [7.461, 5.685, 8.34], [9.013, 8.357, 5.787], [1.593, 8.544, 7.511], [6.458, 9.209, 10.8], [6.5, 4.325, 5.187], [7.377, 1.452, 9.245], [9.588, 9.823, 12.169], [5.953, 2.95, 5.789], [1.412, 8.023, 9.035], [5.501, 8.711, 9.572], [3.918, 0.04, 8.374], [8.284, 5.016, 12.041], [8.679, 5.946, 10.837], [4.165, 8.926, 8.736], [9.634, 3.344, 5.318], [9.035, 6.769, 5.989], [1.346, 0.962, 8.18], [1.441, 2.197, 14.05], [5.968, 5.591, 14.586], [6.416, 5.857, 5.608], [0.267, 8.785, 9.886], [2.049, 9.017, 6.029], [6.276, 8.443, 12.172], [10.226, 0.905, 8.21], [7.358, 6.326, 9.837], [4.352, 7.884, 7.481], [3.193, 3.701, 6.137], [1.305, 6.408, 9.031], [4.154, 3.23, 13.423], [0.735, 9.336, 5.171], [2.888, 8.44, 9.661], [5.255, 2.158, 13.915], [9.304, 1.963, 7.376], [6.694, 1.61, 10.779], [8.743, 6.346, 7.562], [9.842, 10.011, 7.484], [1.824, 1.973, 15.613], [4.4, 3.028, 5.224], [7.988, 9.237, 10.207], [3.531, 5.275, 6.618], [5.68, 2.805, 10.117], [3.72, 4.057, 14.803], [7.236, 1.981, 5.472], [2.794, 10.474, 6.136], [9.833, 9.723, 5.884], [7.792, 6.409, 5.034], [10.174, -0.346, 13.709], [7.638, 1.959, 11.98], [3.943, 6.858, 6.244], [9.998, 1.067, 9.771], [7.516, 4.09, 8.657], [9.661, 5.149, 9.831], [2.828, 7.73, 5.431], [3.059, 2.506, 7.259], [2.815, 0.906, 7.489], [5.884, 0.237, 11.1], [2.542, 7.709, 20.958], [3.965, 1.967, 18.85], [10.168, 5.186, 19.524], [4.498, 4.495, 19.599], [0.732, 5.209, 24.251], [2.298, 4.382, 17.564], [9.18, 3.615, 18.966], [0.571, 1.168, 20.548], [2.483, 7.873, 23.146], [7.731, 5.209, 24.251], [9.36, 2.604, 20.958], [1.916, -0.142, 19.954], [7.733, 6.462, 22.667], [6.286, -0.17, 20.577], [9.481, 7.872, 23.149], [5.92, 2.314, 21.001], [7.73, 3.738, 22.863], [5.979, 2.622, 23.153], [0.731, 8.988, 22.863], [9.48, 4.061, 24.678], [7.733, -0.043, 24.257], [7.729, 1.211, 22.675], [0.756, 5.814, 15.987], [0.732, -0.044, 24.257], [5.986, 9.31, 24.678], [2.482, 4.059, 24.681], [2.669, 3.472, 19.412], [4.454, 9.735, 18.961], [7.734, 8.99, 22.86], [5.831, 6.772, 20.268], [5.878, 5.592, 18.472], [7.606, 9.518, 17.893], [5.976, 1.254, 24.63], [2.539, 8.631, 17.064], [2.48, 6.502, 24.619], [0.638, 6.526, 20.506], [5.981, 6.504, 24.621], [4.23, 5.209, 24.249], [2.27, 6.616, 17.138], [4.228, 3.736, 22.861], [9.479, 9.308, 24.681], [9.483, 1.252, 24.63], [2.659, 8.782, 19.07], [9.677, 7.702, 21.084], [5.765, 9.172, 17.486], [2.479, 1.249, 24.632], [0.889, 3.858, 16.23], [5.979, 4.064, 24.675], [4.518, 0.951, 20.475], [9.41, 0.103, 20.08], [9.67, 3.362, 16.959], [2.479, 2.619, 23.156], [0.731, 6.461, 22.666], [4.232, 6.462, 22.666], [2.484, 9.307, 24.676], [3.649, 6.484, 15.649], [9.484, 6.502, 24.623], [0.724, 2.462, 19.002], [2.195, 5.044, 20.625], [0.731, 1.209, 22.674], [2.531, 2.24, 21.05], [5.463, -0.214, 15.907], [9.479, 2.621, 23.155], [3.947, 6.14, 20.634], [4.228, 1.21, 22.674], [5.984, 7.873, 23.147], [3.646, 6.822, 18.688], [4.234, -0.044, 24.256], [4.236, 8.989, 22.863], [7.673, 4.9, 18.567], [7.702, 1.241, 20.521], [0.731, 3.736, 22.864], [0.952, 6.345, 13.333], [2.752, 2.353, 13.091], [3.833, 4.794, 9.722], [7.721, 8.361, 20.117], [6.681, 0.162, 13.788], [9.83, 2.791, 11.395], [8.984, 0.177, 14.671], [7.868, 3.592, 14.648], [0.524, 3.544, 14.105], [0.576, 8.956, 14.177], [6.033, 6.005, 12.395], [8.964, 7.011, 16.931], [1.036, 7.411, 18.706], [9.259, 0.583, 17.316], [7.878, 2.02, 18.7], [5.179, 4.514, 16.85], [4.414, 4.276, 12.254], [4.363, 2.082, 16.466], [2.237, 0.765, 10.88], [3.202, 9.236, 14.593], [6.13, 7.238, 17.351]]}, "run_times": ["melt and quench of 2 cells with the learned potential PET-MAD, 64 runs (165 atoms): 2,137 to 5,387 s each on 4 vCPUs (AMD EPYC, Intel Xeon).", "r²SCAN relaxation, 121 runs (165 atoms): 129 to 1,321 s each on 16 vCPUs (AMD EPYC, Intel Xeon).", "HSE06 single point, 4 runs (165 atoms): 450 to 978 s each on 16 vCPUs (AMD EPYC, Intel Xeon)."]}